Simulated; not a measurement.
{"formula": "HfMnRhPt", "space_group": "I-4m2", "property": "plasma frequency and Fermi velocity", "method": {"name": "r²SCAN", "program": "The DFT code and BoltzTraP2 26.3.1", "known_error": "In our tests on 28 metals, its plasma frequencies missed the measured ones by 13% in the median and were mostly too high, most of all in the magnets Fe and FeSn, at 1.7 and 2.6 times the measured."}, "notes": ["BoltzTraP2 interpolated the bands from 288 irreducible k-points. The sums over the Fermi surface are at 300 K, without spin–orbit coupling. The plasma frequency is Drude's, unscreened. All electrons are taken to have one mean free path λ, which isn't calculated. Correlations that make electrons heavier are left out.", "These are the figures of the magnetic order that is given, and can change much with that order.", "The remaining notes are on the crystal's structure and ground state.", "r²SCAN can give a metal moments that are too large, or that the real one lacks, and can choose the wrong order."], "values": {"plasma_frequency_eV": 5.81, "rms_fermi_velocity_1e5_m_per_s": 6.93, "resistivity_times_mean_free_path_1e-16_ohm_m2": 10.5, "lowest_plasma_frequency_eV": 3.1, "highest_plasma_frequency_eV": 6.77, "resistivity_times_mean_free_path_along_best_axis_1e-16_ohm_m2": 7.74, "resistivity_times_mean_free_path_along_worst_axis_1e-16_ohm_m2": 35.3, "spin_polarisation_of_current_percent": 1}, "structure": {"cell": {"a": 4.633, "c": 6.03}, "sites": [["Hf", "2a", 0, 0, 0], ["Mn", "2b", 0, 0, 0.5], ["Rh", "2c", 0, 0.5, 0.25], ["Pt", "2d", 0, 0.5, 0.75]], "relaxed_in": "r²SCAN", "starting_structure": "a calculated one from the Alexandria database"}, "ground_state": {"method": "r²SCAN", "program": "dft", "energy_above_hull_meV_per_atom": 52, "magnetic_order": "ferromagnetic"}, "notes_on_the_results": {"notes": ["The plasma frequency is 6.77 eV in the ab plane and 3.10 along c, with a root mean square of 5.81.", "The resistivity times λ is 7.74 × 10⁻¹⁶ Ω m² in the ab plane and 35.3 along c, with a harmonic mean of 10.5.", "The mean plasma frequency is 4.14 eV for the majority spin and 4.08 eV for the minority spin, which add in squares. In these sums the two spins have 0.19 and 0.25 states per eV and atom, with root-mean-square velocities of 7.53 and 6.44 × 10⁵ m/s. With one relaxation time, the current's spin polarisation is 1%, in favour of the majority spin.", "The remaining notes are on the crystal's structure and ground state.", "The crystal's relaxation began in space group F-43m with 4 atoms in the primitive cell, and didn't keep that symmetry."]}, "run_times": {"this_property": ["r²SCAN single point with band energies, 3 runs (4 atoms, 15×15×15 k-mesh, spin-polarised): from 20 s (bands at 114 k-points) to 52 s (bands at 288 k-points) on 16 vCPUs (Intel Xeon), summing to 1.8 min.", "BoltzTraP2, band interpolation and Boltzmann transport, 2 runs (4 atoms, 7 bands): 31 s (288 irreducible k-points) and 32 s (114 irreducible k-points) on 4 vCPUs (Intel Xeon).", "Together these used 32 vCPU-minutes."]}}